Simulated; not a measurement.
{"material": "amorphous SiO₂/largely crystalline HfO₂ with an oxide layer of 75% Sn and 25% Nb", "family": "dipole layers between amorphous silica and largely crystalline hafnia", "design": {"dopant": "Sn", "codopant": "Nb", "share": 25}, "added_cations_1e14_per_cm2": {"Nb": 1.81, "Sn": 5.44}, "method": "Learned potentials made this structure. NEP89 quenched the two films, and PET-MAD relaxed them, and then, with every mass set to 25 u, melted the middle of the stack at 5000 K, held it at 3200 K for 4.5 ps, cooled it to 1400 K in 9 ps and then to 100 K, and relaxed it. r²SCAN at 500 eV (PAW, Γ point, dipole correction) then relaxed it for up to 12 steps, towards 0.12 eV/Å. Atoms tagged 0 stayed where the potentials put them, and those tagged 2 moved as one body. The undoped stacks' and crystalline oxides' values were calculated beforehand in the DFT code, with the same PAW files. A threshold shift is the vacuum step of a blank, which is the same stack with a layer of HfO₂, less this stack's.", "check_against_measurements": "This method missed its check: for six elements, differences between mean shifts were 0.32 V off, where 0.25 was allowed and predicting no change gives 0.44. That supports a large change's direction, and not its size. The other quantities are unchecked. No measured shift was compared for Nb. No measured shift was compared for Sn.", "limits": "There is no silicon channel, gate metal or fixed charge, and the layer was put at the interface by hand. The potentials have no explicit long-range electrostatics. PET-MAD's energies favour large dipoles more than r²SCAN's do, so it probably exaggerates differences between layers. The slab's free faces can set its gap. The melt's height is fixed by an assumed volume for each oxide, which the added thickness mostly repeats.", "note": "This is one small glass. Its step scatters from glass to glass by 0.6 to 1.2 V, depending on the layer, so only the mean of many is a prediction. A state's shares are as the DFT code divides it among the atoms, and another division would give other shares.", "zero_of_the_shifts": "The blank only adds HfO₂ to HfO₂, which should shift nothing, yet its vacuum step lies 0.26 ± 0.05 V from that of the stack with no layer, for an unknown cause. So the zero of these shifts is unsure by about that much, and those from the blank were mostly more negative than the measured ones. This layer's mean shift is negative from the blank and positive from the stack with no layer, so the calculation doesn't show which way it moves a threshold.", "threshold_shift_of_all_cells_V": {"mean": -0.129, "standard_error": 0.076, "cells": 112, "mean_from_the_stack_with_no_layer": 0.129}, "r2SCAN": {"vacuum_step_hafnia_less_silica_eV": -1.013, "slab_gap_eV": 3.119, "highest_filled_state_shares": {"O": 0.96, "Si": 0.0, "Hf": 0.02, "Sn": 0.01, "Nb": 0.0}, "lowest_empty_state_shares": {"O": 0.58, "Si": 0.01, "Hf": 0.05, "Sn": 0.3, "Nb": 0.06}, "threshold_shift_V": -0.61, "largest_force_left_eV_per_angstrom": 0.097, "dopants": {"Nb": {"effective_coordination_number": 5.07, "oxygen_bond_angstrom": 1.947, "share_of_its_oxygens_on_Si": 0.27, "share_of_its_oxygens_on_Hf": 0.73}, "Sn": {"effective_coordination_number": 4.71, "oxygen_bond_angstrom": 1.998, "share_of_its_oxygens_on_Si": 0.23, "share_of_its_oxygens_on_Hf": 0.69}}, "Si_O_Si_bridges": 44, "oxygens_on_one_Si": 8, "O_O_bonds": 0}, "structure_from_the_learned_potentials": {"cell_angstrom": [10.5, 10.5, 29.0], "elements": "O Si O Si O O O Si Si Si Si O O O O O O O Si O O O O O O O O Si Si O O O Si Si Si Si O O O O O Si O Si Si O O Si O O O Si Si Si O O Si O O O O O O O O O O Si Si O O Si O O O O Hf O Hf O Hf O O O O O O O Hf O O O O Hf O Hf Hf Hf Hf Hf O O O O O O O O Hf Hf O O O O O O O O Hf Hf O O Hf O Hf O O Hf O Hf O Hf O O Hf O Hf O Hf Hf O Hf O O Sn Sn O Sn O Nb Sn O O O Sn O O Nb O O O O O O Sn O O O O", "tags": "1110001101110111100011001101110100101100111100011110000000010000010000011221121111111212211212212211222212111121112221121222222221121121221211221111111111111111111111111", "positions_angstrom": [[8.855, 7.075, 11.772], [3.705, 1.542, 12.02], [6.377, 2.775, 9.358], [8.991, 2.382, 6.181], [5.299, 9.043, 7.08], [9.316, 6.219, 5.095], [1.418, 8.978, 11.897], [8.758, 0.614, 11.312], [4.609, 7.704, 7.663], [1.611, 5.271, 11.093], [6.445, 2.273, 12.34], [1.693, 10.001, 9.555], [9.418, 9.768, 7.443], [10.372, 0.462, 11.306], [7.069, 5.343, 9.548], [2.69, 5.496, 12.229], [4.524, 4.8, 9.434], [3.86, 3.095, 7.969], [1.38, 1.75, 6.54], [6.755, 5.609, 5.088], [0.827, 1.791, 15.202], [4.557, 7.654, 9.295], [10.026, 8.776, 5.094], [5.055, 3.831, 5.829], [5.994, 3.742, 11.589], [8.448, 1.024, 9.786], [8.08, 2.36, 7.535], [5.047, 7.572, 10.866], [9.993, 6.178, 11.052], [3.65, 5.28, 17.691], [10.437, 7.407, 7.293], [7.967, 1.805, 12.101], [5.292, 5.45, 5.761], [2.692, 6.386, 6.112], [2.588, 0.762, 9.2], [8.342, 5.941, 8.721], [6.535, 8.222, 10.88], [9.586, 5.57, 9.604], [0.071, 2.704, 6.454], [8.96, 0.892, 5.477], [2.052, 4.456, 9.726], [0.628, 9.635, 10.687], [0.143, 4.823, 11.761], [7.674, 8.211, 12.024], [9.948, 10.167, 5.945], [8.339, 5.241, 7.28], [8.464, 3.611, 5.262], [7.381, 1.638, 8.77], [8.266, 9.715, 11.957], [10.43, 9.805, 16.638], [5.302, 1.219, 11.804], [4.161, 2.634, 6.447], [5.199, 0.071, 7.595], [8.218, 5.172, 5.661], [0.951, 0.298, 5.942], [2.693, 2.35, 5.775], [10.4, 7.28, 5.662], [2.547, 5.174, 7.205], [3.906, 0.121, 8.574], [10.067, 8.75, 9.801], [8.208, 7.57, 8.562], [5.4, 6.366, 7.128], [3.919, 6.022, 5.078], [6.625, 0.3, 8.303], [1.715, 1.569, 8.104], [2.958, 1.554, 10.584], [4.995, 1.237, 6.469], [9.597, 8.398, 8.293], [3.162, 4.442, 8.533], [3.12, 7.67, 7.006], [1.366, 6.71, 5.261], [5.97, 4.253, 9.932], [0.226, 1.117, 18.253], [1.907, 9.831, 23.918], [1.908, 6.333, 23.922], [3.453, 3.147, 15.875], [4.843, 4.441, 16.294], [1.905, 2.83, 23.918], [9.564, 8.19, 19.81], [4.674, 0.579, 15.292], [4.231, 1.21, 19.75], [8.212, 5.084, 18.658], [0.259, 2.75, 20.36], [8.308, 9.914, 20.026], [3.024, 0.473, 13.125], [4.312, 4.583, 21.908], [8.358, 0.811, 15.157], [9.561, 4.589, 21.907], [3.058, 8.082, 23.494], [7.844, 1.074, 18.133], [2.954, 10.034, 19.729], [9.565, 8.081, 21.909], [3.929, 8.614, 14.79], [3.054, 1.081, 23.491], [6.832, 1.084, 22.105], [2.774, 1.524, 15.174], [0.472, 9.831, 22.388], [5.722, 6.333, 22.393], [4.019, 8.177, 19.764], [1.402, 9.878, 18.313], [9.558, 1.088, 21.906], [1.587, 4.583, 22.104], [9.598, 9.835, 23.856], [9.596, 2.836, 23.858], [2.928, 6.431, 19.82], [9.6, 6.333, 23.864], [3.178, 2.82, 19.314], [6.932, 7.962, 13.444], [9.86, 1.3, 16.349], [4.192, 4.475, 19.662], [6.836, 4.584, 22.102], [0.464, 7.983, 18.327], [5.507, 2.8, 20.261], [9.018, 7.303, 15.379], [4.308, 1.082, 21.908], [7.159, 6.332, 23.921], [4.349, 9.834, 23.866], [5.365, 8.198, 18.215], [6.812, 9.81, 18.644], [8.303, 1.083, 23.49], [5.552, 9.793, 20.287], [4.349, 6.33, 23.862], [8.308, 8.082, 23.492], [1.592, 8.082, 22.102], [3.054, 4.58, 23.492], [7.156, 2.835, 23.919], [6.839, 8.081, 22.104], [5.718, 2.834, 22.392], [7.158, 9.832, 23.919], [9.437, 1.152, 19.809], [0.767, 4.786, 18.421], [5.72, 9.832, 22.393], [8.33, 2.88, 19.824], [2.619, 0.201, 16.757], [0.469, 2.833, 22.389], [6.191, 2.784, 16.624], [8.306, 4.583, 23.492], [1.583, 1.082, 22.102], [4.293, 9.441, 16.624], [0.471, 6.334, 22.392], [5.103, 0.42, 18.056], [9.904, 4.491, 19.741], [4.314, 8.088, 21.911], [4.346, 2.832, 23.86], [0.243, 8.044, 15.807], [7.157, 7.789, 15.36], [1.001, 6.75, 10.689], [6.502, 1.232, 15.397], [10.332, 6.389, 20.351], [2.817, 8.992, 13.244], [6.66, 6.41, 18.455], [1.442, 6.561, 16.099], [6.365, 6.306, 16.439], [6.51, 9.455, 16.299], [4.42, 4.778, 12.717], [7.95, 7.946, 18.558], [5.839, 4.474, 18.281], [7.5, 3.183, 18.121], [5.274, 6.107, 11.505], [4.035, 8.38, 11.874], [2.913, 8.345, 17.836], [3.534, 2.914, 12.858], [0.304, 9.834, 20.179], [8.917, 3.112, 16.982], [1.902, 6.325, 18.003], [1.341, 8.834, 14.364], [6.251, 2.56, 13.894], [5.542, 6.394, 20.163], [4.91, 5.245, 14.501]]}, "structure_after_r2SCAN": {"cell_angstrom": [10.5, 10.5, 29.0], "elements": "O Si O Si O O O Si Si Si Si O O O O O O O Si O O O O O O O O Si Si O O O Si Si Si Si O O O O O Si O Si Si O O Si O O O Si Si Si O O Si O O O O O O O O O O Si Si O O Si O O O O Hf O Hf O Hf O O O O O O O Hf O O O O Hf O Hf Hf Hf Hf Hf O O O O O O O O Hf Hf O O O O O O O O Hf Hf O O Hf O Hf O O Hf O Hf O Hf O O Hf O Hf O Hf Hf O Hf O O Sn Sn O Sn O Nb Sn O O O Sn O O Nb O O O O O O Sn O O O O", "tags": "1110001101110111100011001101110100101100111100011110000000010000010000011221121111111212211212212211222212111121112221121222222221121121221211221111111111111111111111111", "positions_angstrom": [[8.922, 7.105, 11.714], [3.827, 1.568, 11.984], [6.376, 2.769, 9.335], [8.991, 2.382, 6.181], [5.299, 9.043, 7.08], [9.316, 6.219, 5.095], [1.436, 8.964, 11.935], [8.827, 0.65, 11.261], [4.609, 7.704, 7.663], [1.638, 5.209, 11.112], [6.549, 2.355, 12.285], [1.762, 10.04, 9.621], [9.418, 9.768, 7.443], [10.43, 0.481, 11.282], [7.088, 5.339, 9.547], [2.708, 5.311, 12.271], [4.536, 4.822, 9.392], [3.86, 3.095, 7.969], [1.38, 1.75, 6.54], [6.755, 5.609, 5.088], [1.12, 2.055, 15.047], [4.555, 7.672, 9.282], [10.026, 8.776, 5.094], [5.055, 3.831, 5.829], [6.017, 3.787, 11.528], [8.496, 1.037, 9.738], [8.08, 2.36, 7.535], [5.075, 7.61, 10.837], [10.054, 6.182, 11.02], [3.988, 5.59, 17.603], [10.437, 7.407, 7.293], [8.056, 1.866, 12.029], [5.292, 5.45, 5.761], [2.692, 6.386, 6.112], [2.617, 0.804, 9.211], [8.342, 5.941, 8.721], [6.583, 8.215, 10.808], [9.623, 5.604, 9.569], [0.071, 2.704, 6.454], [8.96, 0.892, 5.477], [2.069, 4.411, 9.733], [0.678, 9.625, 10.709], [0.143, 4.809, 11.738], [7.738, 8.241, 11.931], [9.948, 10.167, 5.945], [8.339, 5.241, 7.28], [8.464, 3.611, 5.262], [7.388, 1.632, 8.758], [8.304, 9.753, 11.877], [10.671, 10.135, 16.551], [5.424, 1.268, 11.782], [4.161, 2.634, 6.447], [5.199, 0.071, 7.595], [8.218, 5.172, 5.661], [0.951, 0.298, 5.942], [2.693, 2.35, 5.775], [10.4, 7.28, 5.662], [2.547, 5.174, 7.205], [3.906, 0.121, 8.574], [10.139, 8.744, 9.781], [8.208, 7.57, 8.562], [5.4, 6.366, 7.128], [3.919, 6.022, 5.078], [6.625, 0.3, 8.303], [1.715, 1.569, 8.104], [3.062, 1.642, 10.56], [4.995, 1.237, 6.469], [9.597, 8.398, 8.293], [3.162, 4.442, 8.533], [3.12, 7.67, 7.006], [1.366, 6.71, 5.261], [5.973, 4.256, 9.88], [0.564, 1.482, 18.111], [2.267, 10.195, 23.788], [2.268, 6.697, 23.793], [3.753, 3.427, 15.792], [5.143, 4.716, 16.212], [2.266, 3.194, 23.789], [9.885, 8.546, 19.693], [4.931, 0.831, 15.138], [4.588, 1.554, 19.616], [8.564, 5.446, 18.491], [0.595, 3.105, 20.23], [8.652, 10.274, 19.882], [3.136, 0.513, 13.046], [4.672, 4.947, 21.779], [8.619, 1.164, 15.05], [9.922, 4.952, 21.778], [3.418, 8.445, 23.364], [8.192, 1.426, 17.994], [3.305, 10.385, 19.571], [9.926, 8.444, 21.78], [4.136, 8.827, 14.734], [3.415, 1.445, 23.362], [7.193, 1.447, 21.976], [3.066, 1.846, 15.01], [0.832, 10.195, 22.259], [6.083, 6.696, 22.264], [4.344, 8.527, 19.657], [1.712, 10.237, 18.167], [9.919, 1.451, 21.776], [1.947, 4.947, 21.974], [9.958, 10.199, 23.727], [9.956, 3.199, 23.729], [3.276, 6.777, 19.722], [9.96, 6.696, 23.735], [3.522, 3.16, 19.21], [7.015, 8.006, 13.355], [10.153, 1.62, 16.21], [4.54, 4.8, 19.568], [7.197, 4.948, 21.973], [0.742, 8.312, 18.158], [5.859, 3.14, 20.138], [9.227, 7.618, 15.298], [4.668, 1.446, 21.779], [7.519, 6.696, 23.792], [4.709, 10.198, 23.737], [5.682, 8.545, 18.1], [7.146, 10.155, 18.517], [8.664, 1.447, 23.361], [5.903, 10.16, 20.153], [4.709, 6.694, 23.732], [8.668, 8.446, 23.363], [1.952, 8.446, 21.973], [3.415, 4.944, 23.363], [7.516, 3.198, 23.79], [7.199, 8.445, 21.975], [6.079, 3.198, 22.263], [7.518, 10.195, 23.79], [9.792, 1.52, 19.68], [1.141, 5.098, 18.342], [6.08, 10.195, 22.264], [8.678, 3.24, 19.674], [2.914, 0.504, 16.625], [0.83, 3.197, 22.26], [6.519, 3.103, 16.508], [8.666, 4.947, 23.362], [1.944, 1.446, 21.972], [4.559, 9.739, 16.495], [0.832, 6.698, 22.263], [5.461, 0.778, 17.901], [10.238, 4.854, 19.618], [4.674, 8.452, 21.782], [4.706, 3.196, 23.731], [0.433, 8.278, 15.894], [7.367, 8.053, 15.242], [1.086, 6.709, 10.702], [6.754, 1.491, 15.347], [10.677, 6.753, 20.216], [2.915, 9.077, 13.241], [6.979, 6.738, 18.336], [1.66, 6.788, 16.036], [6.608, 6.598, 16.343], [6.795, 9.763, 16.145], [4.522, 4.819, 12.729], [8.258, 8.277, 18.449], [6.19, 4.799, 18.185], [7.867, 3.532, 17.963], [5.248, 6.14, 11.457], [4.096, 8.448, 11.832], [3.2, 8.647, 17.734], [3.696, 2.89, 12.939], [0.649, 10.174, 20.038], [9.269, 3.479, 16.816], [2.258, 6.636, 17.901], [1.504, 9.008, 14.406], [6.41, 2.754, 13.812], [5.898, 6.751, 20.047], [5.134, 5.486, 14.404]]}, "run_times": ["melt and quench of 2 cells with the learned potential PET-MAD, 64 runs (169 atoms): 3,264 to 5,570 s each on 4 vCPUs (AMD EPYC, Intel Xeon).", "r²SCAN relaxation, 126 runs (169 atoms): 157 to 1,310 s each on 16 vCPUs (AMD EPYC, Intel Xeon).", "HSE06 single point, 3 runs (169 atoms): 434 to 859 s each on 16 vCPUs (AMD EPYC, Intel Xeon)."]}